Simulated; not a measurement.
{"formula": "NiGe", "space_group": "Pnma", "property": "dilute substitutional solute", "of": {"solute": "Ag"}, "method": {"name": "r²SCAN supercell, relaxed in a fixed cell and corrected for its strain", "program": "dft", "known_error": "In pure non-magnetic metals, plain r²SCAN missed 22 measured heats of solution by 0.13 eV on average and up to 0.5, 32 changes of volume by 0.6 Å³ and up to 3.8, with transition metals' the worst, and 18 bindings with a vacancy by 0.07 eV and up to 0.2, and all three heats at saturation were 0.3 to 0.7 eV too high; no compound was checked."}, "notes": ["One atom of Ag took the place of one of Ge or Ni in a supercell of 64 atoms that repeats every 10.5 Å, and the atoms were relaxed in the fixed cell. Each of two unlike sites was calculated.", "No site between the atoms was calculated. Each relaxation kept its starting symmetry, so a lower form with less would have been missed. Zero-point motion and the entropy of vibrations are left out."], "structure": {"cell": {"a": 5.317, "b": 3.443, "c": 5.807}, "sites": [["Ni", "4c", 0.0049, 0.25, 0.1924], ["Ge", "4c", 0.1906, 0.25, 0.5857]], "relaxed_in": "r²SCAN", "starting_structure": "a measured one from the Crystallography Open Database"}, "values": {"replaces": "Ge", "heat_of_solution_from_its_element_eV": 1.09, "chemical_potential_of_the_replaced_atom_for_that_heat_from_its_element_eV": -0.23, "heat_of_solution_at_saturation_eV": 1.09, "change_of_volume_Å3_per_solute_atom": 2.9}, "ground_state": {"method": "r²SCAN", "program": "dft", "energy_above_hull_meV_per_atom": 0, "magnetic_order": "none"}, "notes_on_the_results": {"notes": ["Its heat of solution on Ge is 1.09 eV, counted from fcc Ag (space group Fm-3m). That is for the growth of the host that favours the solute most, with a chemical potential, counted from the element at 0 K, of −0.23 eV for Ge, in equilibrium with solid Ni₃Ge₂ (structure by analogy). It would be 1.28 eV on Ni, in the growth that favours each. None of the compounds of Ag that were calculated would form first in that growth, so the heat at saturation is the same. The higher that is, the less dissolves.", "Relaxing moves the nearest atoms: 6 Ni by 0.10 to 0.21 Å outwards. By the cell's stress and the host's bulk modulus, each atom of Ag would swell the crystal by 2.9 Å³, or 22% of a mean atom's volume. The Ag has next to no moment."]}, "run_times": {"this_property": ["Choice of a supercell: 3 s on 16 vCPUs (Intel Xeon).", "r²SCAN single point, 7 runs: from 8 s (8 atoms, 1,536 k-points) to 4.4 min (64 atoms, 192 k-points) on 16 vCPUs (AMD EPYC), summing to 13 min.", "r²SCAN relaxation in a fixed cell, 4 runs (64 atoms, 3×3×3 k-mesh): from 71 s to 90 s (both of those: 4 steps) on 16 vCPUs (AMD EPYC), summing to 5.5 min.", "Together these used 4.9 vCPU-hours.", "Its runs, timed or not, include those on the perfect crystal, but not any shared ones behind its elements' energies and its competing phases."]}}